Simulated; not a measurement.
{"formula": "CaMg2Bi2", "space_group": "P-3m1", "property": "point defect", "of": {"defect": "interstitial Ca"}, "method": {"name": "HSE06 supercell at one k-point, with the atoms held where r²SCAN+rVV10 left them after a search in PBEsol, and corrected for its size", "program": "VASP 6.6.1, with our DFT code for the band gap and the permittivities, and pydefect 0.10.1 for the correction", "known_error": "This sort of defect wasn't checked systematically, but donors' levels deeper than 0.1 eV were 0.3 eV from measured ones on average, and anion vacancies' 0.5 eV."}, "notes": ["Charges from +2 to 0 were calculated, in a supercell of 50 atoms whose images lie 11.2 Å apart. There, at one mean-value k-point, away from Γ, VASP relaxed six defect structures with PBEsol, and then, with r²SCAN+rVV10, the best at each charge that the defect held. A relaxation stops, often at its first step in the second functional, once it is predicted to gain under 4 meV more in the first or 8 meV in the second, and that gain is counted. One that runs out of steps may have up to 50 meV left. The size correction (after Kumagai and Oba) uses a static permittivity of 16.1 to 18.0 by axis.", "Only its likeliest places were calculated, so a lower one may have been missed. Only the nearest neighbours are listed, so longer bonds may be left out.", "A shallow level's depth isn't the hybrid's own, since the model takes its mass and permittivity from the study in r²SCAN.", "The remaining notes are on the crystal's structure and ground state.", "The ground state's two gaps alone don't show whether spin–orbit coupling has inverted the bands.", "Without spin–orbit coupling, the gap in r²SCAN+rVV10 of a compound of Pb, Bi or Po can be far wider than the real one, as it is in PbTe and Bi₂Te₃.", "With spin–orbit coupling a gap in r²SCAN+rVV10 is usually too narrow, unless the bands are inverted, so it needn't be nearer the real one than the gap without."], "caution": "Some of these results are doubtful; see the notes after them.", "structure": {"cell": {"a": 4.735, "c": 7.652}, "sites": [["Ca", "1a", 0, 0, 0], ["Mg", "2d", "1/3", "2/3", 0.3715], ["Bi", "2d", "1/3", "2/3", 0.7591]], "relaxed_in": "r²SCAN+rVV10", "starting_structure": "a measured one from the Crystallography Open Database"}, "values": {"host_band_gap_eV": 1.12, "stable_charges": [2, 1, 0], "further_charges_may_be_stable": true, "transition_levels": [{"charges": "+2/+1", "above_valence_band_eV": 1.1, "below_conduction_band_eV": 0.02, "kind": "shallow donor"}, {"charges": "+1/0", "above_valence_band_eV": 1.12, "below_conduction_band_eV": 0.0, "kind": "shallow donor"}]}, "ground_state": {"method": "r²SCAN+rVV10", "program": "our DFT code", "energy_above_hull_meV_per_atom": 0, "magnetic_order": "none"}, "notes_on_the_results": {"notes": ["VASP then ran HSE06 on two of the defect's structures and on the perfect cell, with the atoms held. Those are the states that were stable in r²SCAN or might become so, and the hybrid hasn't tested any other charge. The valence-band top is the perfect cell's highest level, moved by r²SCAN's step from its k-point to the true top, and the gap of 1.1 eV is HSE06's by our DFT code. These values leave out spin–orbit coupling, which narrows the ground state's gap by 0.58 eV.", "As the Fermi level rises through the gap, the defect's charge goes from +2 to +1, then 0. (+2/+1) is shallow: no deeper state of its electron was found, and a hydrogen-like model with a calculated band mass of 0.094 free-electron masses binds it by roughly 0.018 eV. (+1/0) is shallow: no deeper state of its electron was found, and a hydrogen-like model with a calculated band mass of 0.094 free-electron masses binds it by under 0.01 eV. No negative state was found to be stable in the gap.", "Counting from the valence-band top, the study from r²SCAN+rVV10's energies, in the same gap, has (+2/+1) shallow, about 0.018 eV from the conduction-band bottom by a hydrogen-like model; (+1/0) shallow, under 0.01 eV from the conduction-band bottom by a hydrogen-like model.", "At a charge of +2, it has 6 Mg at 3.16 Å, 6 Bi at 3.31 Å and 2 Ca at 3.89 Å.", "In HSE06 some of the charge is in a band at a charge of +1, so that state is left out.", "No run was made at a negative charge, since the search stops where PBEsol shows no level of the defect's own for more electrons, so such a state isn't ruled out.", "These further numbers aren't settled. A state at a charge of +1 isn't counted, since some of the charge is in a band. If it is counted, then by HSE06's own states, at +2 and +1, (+2/+1) lies 0.32 eV below the conduction-band bottom. The energy of so spread an electron depends on the cell. At its one k-point, the perfect crystal's lowest empty level lies 0.20 eV above the conduction-band bottom, and the electron gains up to 0.09 eV by exchange with itself."]}, "run_times": {"this_property": ["Our DFT code, r²SCAN single point, 2 runs (5 atoms): 6 s (75 k-points) and 9 s (288 k-points) on 4 vCPUs (Intel Xeon).", "Our DFT code, r²SCAN single point with band energies, 3 runs (5 atoms): from 6 s (75 k-points, bands at 25 k-points) to 10 s (75 k-points, bands at 68 k-points) on 4 vCPUs, summing to 22 s.", "Our DFT code, HSE06 single point (5 atoms, 144 k-points): 21 s on 16 vCPUs (AMD EPYC).", "Our DFT code, r²SCAN DFPT Γ-point phonons, permittivity and Born charges with their ground state (5 atoms, 196 k-points, further k-points of its own for the field's response): 39 s on 16 vCPUs (AMD EPYC).", "pydefect, finite-size charge corrections, 7 runs: 2 to 4 s each on 4 vCPUs, summing to 19 s.", "Its runs, timed or not, include those on the perfect crystal, and the semilocal search for the defect's structures."]}}